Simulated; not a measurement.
{"material": "Cu(111) on TaB(111) (CrB structure)", "family": "metal films on borides", "design": {"metal": "Cu(111)", "substrate": "TaB(111)"}, "interface": "Cu(111) on TaB(111) (CrB structure)", "metal_structure": "fcc", "model": "A clean film on a clean face, at 0 K. It is strained to a common cell with at least six of its atoms to a layer, and never to a smaller one or a multiple of that, even where the two lattices match, so it usually meets the face at many different sites. The work of adhesion is the work to part them, or twice the metal's surface energy if that is less. The contact angle follows from it by the Young–Dupré equation.", "method": "r²SCAN+rVV10 with PAW at 450 eV, in the DFT code. The learned potential PET-MAD searched for the face's reconstruction and the film's placing, and DFT relaxed the lowest that it found, with the ceramic's lower half held and the film's outer layers rigid. There is no dipole correction. Each material's crystal and surface energy, and an insulator's band edges, were calculated once beforehand, and aren't among this design's timed runs.", "check_against_measurements": {"summary": "The work of adhesion was compared with published wetting, mostly read at second hand (Samsonov 1973, Passerone 2006 and 2007, and others). Nearly all is of liquid drops, whose works were divided by 0.78, the median ratio of the liquids' measured tensions to the calculated surface energies. On 18 pairs, changes were 1.21 J/m² off, against 1.36 for predicting none. All 18 were calculated to wet fully, though 13 were measured at over 90°, perhaps on oxidised faces. Each value is then twice the metal's surface energy, whatever the substrate. With one disputed pair, Cu on TiB₂, the method is no better than predicting no change. The height is unchecked. Those pairs are all on TiB₂, ZrB₂ and HfB₂, so the other borides are unchecked, as are films of Sb, Bi and compounds.", "properties": {"work of adhesion": {"bar": "missed, with an error in a change of 1.21 J/m² where at most 0.45 was allowed, and 55% of signs right where 80% were needed", "least_change_taken_as_resolved": "1.3 J/m²"}}}, "known_limit": "The work to part is the strained film's, while the metal's surface energy is the unstrained one. The contact angle, the cap on the work of adhesion and any interface energy therefore mix the two, and may be biased where the strain changes the film's area by over 5%, as it does in this cell. The size of that bias wasn't calculated.", "work_of_adhesion_J_per_m2": 3.71, "work_to_part_J_per_m2": 3.77, "work_to_part_before_sides_relax_J_per_m2": 4.48, "work_to_part_by_PET_MAD_J_per_m2": 3.27, "given_back_as_sides_relax_J_per_m2": {"film": 0.58, "ceramic": 0.13}, "contact_angle_degrees": 0, "metal_surface_energy_J_per_m2": 1.85, "ceramic_surface_energy_mean_of_both_faces_J_per_m2": 3.65, "first_layer_above_highest_ceramic_atom_angstrom": 1.7, "first_layer_to_nearest_ceramic_atom": {"Cu–B": {"least_angstrom": 2.14, "mean_angstrom": 2.3, "film_atoms": 7, "film_atoms_near_the_least": 6, "near_means_within_angstrom": 0.35}, "Cu–Ta": {"least_angstrom": 2.46, "mean_angstrom": 2.66, "film_atoms": 7, "film_atoms_near_the_least": 6, "near_means_within_angstrom": 0.35}}, "in_the_top_angstrom_of_a_cell_of_the_bare_face": "2 B and 2 Ta", "area_angstrom2": 40.7, "film_principal_strains": [0.0424, 0.0156], "angle_as_laid_between_film_shortest_in_plane_bond_and_face_shortest_repeat_degrees": 29.3, "k_mesh": [6, 3, 1], "crystals": ["TaB is indexed in Cmcm, with a = 3.272 Å, b = 8.666 Å, c = 3.150 Å, as DFT relaxed it. It started from the Crystallography Open Database's entry 2310099, which PET-MAD relaxed first."], "structure_relaxed_by_PET_MAD": {"cell_angstrom": [[1.156, 4.393, 0.0], [-8.108, 4.393, 0.0], [0.0, 0.0, 26.298]], "elements": ["B", "B", "Ta", "Ta", "Ta", "Ta", "B", "B", "B", "B", "Ta", "Ta", "Ta", "Ta", "B", "B", "B", "B", "Ta", "Ta", "Ta", "Ta", "B", "B", "B", "B", "Ta", "Ta", "Ta", "Ta", "B", "B", "Cu", "Cu", "Cu", "Cu", "Cu", "Cu", "Cu", "Cu", "Cu", "Cu", "Cu", "Cu", "Cu", "Cu", "Cu", "Cu", "Cu", "Cu", "Cu", "Cu", "Cu", "Cu", "Cu", "Cu", "Cu", "Cu", "Cu", "Cu"], "positions_angstrom": [[-3.413, 3.931, 5.5], [-6.889, 8.323, 5.5], [0.015, 1.878, 5.654], [-3.461, 6.27, 5.654], [-1.126, 4.546, 6.122], [-5.758, 4.546, 6.122], [-2.376, 2.531, 6.036], [-5.851, 6.923, 6.036], [-2.234, 6.029, 7.627], [-6.866, 6.029, 7.627], [-3.495, 4.016, 7.821], [-6.97, 8.408, 7.821], [-1.14, 2.262, 8.265], [-4.616, 6.654, 8.265], [-1.254, 4.64, 8.452], [-5.886, 4.64, 8.452], [-2.225, 3.761, 9.847], [-6.862, 3.756, 9.85], [-2.336, 6.132, 10.024], [-6.971, 6.132, 10.019], [0.017, 4.394, 10.477], [-4.616, 4.375, 10.458], [-1.248, 2.38, 10.648], [-4.721, 6.755, 10.647], [-2.214, 1.513, 12.093], [-5.702, 5.86, 12.044], [-2.331, 3.865, 12.234], [-6.952, 3.836, 12.236], [0.025, 2.132, 12.616], [-3.468, 6.482, 12.614], [-0.022, 4.501, 12.843], [-4.668, 4.454, 12.796], [-6.793, 7.817, 14.726], [-4.712, 10.015, 14.233], [-4.372, 7.581, 14.754], [-9.152, 8.214, 14.679], [-7.203, 10.133, 14.955], [-10.422, 13.318, 14.616], [-9.579, 10.665, 14.388], [-6.102, 9.094, 16.769], [-5.566, 6.616, 16.673], [-3.658, 8.598, 16.776], [-8.757, 9.756, 16.738], [-6.89, 11.685, 16.787], [-11.175, 10.468, 16.561], [-9.376, 12.262, 16.673], [-5.808, 10.587, 18.742], [-5.146, 8.077, 18.742], [-4.483, 5.567, 18.742], [-8.29, 11.215, 18.742], [-7.627, 8.705, 18.742], [-10.772, 11.842, 18.742], [-10.109, 9.332, 18.742], [-6.579, 7.659, 20.798], [-4.76, 9.541, 20.798], [-4.098, 7.031, 20.798], [-9.061, 8.286, 20.798], [-7.242, 10.169, 20.798], [-10.386, 13.306, 20.798], [-9.724, 10.796, 20.798]]}, "structure_relaxed_by_DFT": {"cell_angstrom": [[1.156, 4.393, 0.0], [-8.108, 4.393, 0.0], [0.0, 0.0, 26.298]], "elements": ["B", "B", "Ta", "Ta", "Ta", "Ta", "B", "B", "B", "B", "Ta", "Ta", "Ta", "Ta", "B", "B", "B", "B", "Ta", "Ta", "Ta", "Ta", "B", "B", "B", "B", "Ta", "Ta", "Ta", "Ta", "B", "B", "Cu", "Cu", "Cu", "Cu", "Cu", "Cu", "Cu", "Cu", "Cu", "Cu", "Cu", "Cu", "Cu", "Cu", "Cu", "Cu", "Cu", "Cu", "Cu", "Cu", "Cu", "Cu", "Cu", "Cu", "Cu", "Cu", "Cu", "Cu"], "positions_angstrom": [[-3.413, 3.931, 5.5], [-6.889, 8.323, 5.5], [0.015, 1.878, 5.654], [-3.461, 6.27, 5.654], [-1.126, 4.546, 6.122], [-5.758, 4.546, 6.122], [-2.376, 2.531, 6.036], [-5.851, 6.923, 6.036], [-2.234, 6.029, 7.627], [-6.866, 6.029, 7.627], [-3.495, 4.016, 7.821], [-6.97, 8.408, 7.821], [-1.14, 2.262, 8.265], [-4.616, 6.654, 8.265], [-1.254, 4.64, 8.452], [-5.886, 4.64, 8.452], [-2.235, 3.758, 9.836], [-6.873, 3.751, 9.839], [-2.354, 6.136, 10.025], [-6.988, 6.134, 10.017], [0.006, 4.4, 10.474], [-4.629, 4.383, 10.46], [-1.265, 2.385, 10.64], [-4.737, 6.762, 10.64], [-2.232, 1.506, 12.085], [-5.715, 5.863, 12.016], [-2.345, 3.864, 12.203], [-6.966, 3.844, 12.214], [0.011, 2.146, 12.592], [-3.484, 6.487, 12.611], [-0.041, 4.522, 12.852], [-4.692, 4.462, 12.809], [-6.836, 7.856, 14.657], [-4.71, 10.094, 14.158], [-4.432, 7.689, 14.669], [-9.183, 8.239, 14.618], [-7.207, 10.148, 14.908], [-10.428, 13.322, 14.568], [-9.56, 10.666, 14.285], [-6.096, 9.094, 16.681], [-5.571, 6.625, 16.572], [-3.663, 8.603, 16.702], [-8.773, 9.755, 16.654], [-6.896, 11.684, 16.708], [-11.189, 10.493, 16.438], [-9.385, 12.265, 16.596], [-5.806, 10.596, 18.641], [-5.144, 8.086, 18.641], [-4.481, 5.576, 18.641], [-8.288, 11.224, 18.641], [-7.625, 8.714, 18.641], [-10.77, 11.851, 18.641], [-10.107, 9.341, 18.641], [-6.577, 7.668, 20.697], [-4.758, 9.55, 20.697], [-4.095, 7.04, 20.697], [-9.058, 8.295, 20.697], [-7.24, 10.178, 20.697], [-10.384, 13.316, 20.697], [-9.721, 10.805, 20.697]]}, "work_of_adhesion_is_capped": "The calculated work to part is larger than the metal's own work of cohesion, so the work of adhesion is the latter. The work to part is the interface's, and a margin of under about 0.1 J/m² doesn't settle which would break first.", "run_times": ["search of a film's placings with PET-MAD (60 atoms): 43 s on 16 vCPUs (AMD EPYC).", "r²SCAN+rVV10 relaxation of a slab, 5 runs (28 to 60 atoms): 26 to 518 s each on 16 vCPUs (AMD EPYC, Intel Xeon)."]}